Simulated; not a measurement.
{"formula": "Sc4Ti3O12", "space_group": "P1", "property": "piezoelectric response", "method": {"name": "r²SCAN, from the Berry phases and stresses of strained cells, the Born charges and the vibrations at Γ, at 0 K", "program": "dft", "known_error": "In our tests of r²SCAN on three crystals like wurtzite, d₃₃ was 2 to 20% from the measured one, and a soft crystal's coefficients, or those whose electrons' and atoms' parts largely cancel, can be much further off."}, "notes": ["The coefficients are the independent ones of one domain, in Voigt's notation, with x along a and y in the plane of a and b. e is for a held strain, and d for a free crystal.", "The remaining notes are on the crystal's structure and ground state.", "In a wide-gap oxide of Ti, V, Nb, Ta, Mo or W, the gap in r²SCAN is typically 0 to 15% below the measured edge of absorption, by our tests."], "structure": {"cell": {"a": 5.9, "b": 5.964, "c": 6.047, "alpha": 99.46, "beta": 99.46, "gamma": 99.23}, "sites": [["Sc", "1a", 0, 0, 0], ["Sc", "1a", 0.0885, 0.5581, 0.2518], ["Sc", "1a", 0.5379, 0.2988, 0.193], ["Sc", "1a", 0.6964, 0.826, 0.4801], ["Ti", "1a", 0.237, 0.0824, 0.5354], ["Ti", "1a", 0.3799, 0.6953, 0.8724], ["Ti", "1a", 0.7577, 0.3969, 0.7302], ["O", "1a", 0.0671, 0.5955, 0.8984], ["O", "1a", 0.2057, 0.261, 0.2992], ["O", "1a", 0.3012, 0.7737, 0.5581], ["O", "1a", 0.3524, 0.9964, 0.9846], ["O", "1a", 0.4299, 0.3697, 0.7609], ["O", "1a", 0.4641, 0.6295, 0.1807], ["O", "1a", 0.5731, 0.126, 0.4758], ["O", "1a", 0.7016, 0.7491, 0.8108], ["O", "1a", 0.8083, 0.2817, 0.022], ["O", "1a", 0.8169, 0.5037, 0.4577], ["O", "1a", 0.9669, 0.8691, 0.286], ["O", "1a", 0.987, 0.1101, 0.6848]], "relaxed_in": "r²SCAN", "starting_structure": "a calculated one from the Alexandria database"}, "values": {"largest_longitudinal_e_C_per_m2": 2.77, "largest_longitudinal_d_pC_per_N": 15.5, "largest_shear_d_pC_per_N": 18.5, "size_of_hydrostatic_d_pC_per_N": 8.8, "largest_longitudinal_g_mV_m_per_N": 51.0, "largest_thickness_coupling_k2_percent": 10.7, "largest_shear_thickness_coupling_k2_percent": 7.8, "largest_clamped_film_e31f_C_per_m2": 1.56, "largest_harvesting_figure_GPa": 8.1, "e_C_per_m2": {"e11": -1.15, "e12": -1.55, "e13": -0.61, "e14": 0.04, "e15": 0.07, "e16": 0.7, "e21": 0.89, "e22": 0.82, "e23": 0.06, "e24": -0.04, "e25": -0.4, "e26": -0.97, "e31": 0.43, "e32": 0.16, "e33": 0.66, "e34": -0.1, "e35": -0.15, "e36": 0.13}, "d_pC_per_N": {"d11": -2.9, "d12": -6.4, "d13": 2.2, "d14": 0.9, "d15": 1.7, "d16": 11.4, "d21": 4.6, "d22": 4.3, "d23": -4.2, "d24": -0.7, "d25": -5.4, "d26": -13.9, "d31": 0.9, "d32": -1.1, "d33": 2.5, "d34": -1.8, "d35": -1.6, "d36": 1.9}}, "ground_state": {"method": "r²SCAN", "program": "dft", "energy_above_hull_meV_per_atom": 16, "magnetic_order": "none"}, "notes_on_the_results": {"notes": ["Elastic constants, with the atoms free and no field: C₁₁ = 264, C₁₂ = 137, C₁₃ = 143, C₂₂ = 298, C₂₃ = 114, C₃₃ = 297, C₄₄ = 87.9, C₅₅ = 109 and C₆₆ = 94.0 GPa, among others.", "The longitudinal e is largest in size along (x, y, z) = (−0.70, 0.71, 0.08), at +2.77 C/m². Of that, −0.02 comes from the electrons with the atoms held, and +2.79 from the atoms' shifts.", "A plate's most nearly longitudinal thickness vibration has a coupling k² of up to 10.7%, with the plate's normal along (x, y, z) = (−0.70, 0.71, 0.08). Along it, the static permittivity with the cell held is 29.5, and the stiffness against stretching is 244 GPa. A shear thickness vibration's k² is up to 7.8%, with the normal along (x, y, z) = (0.80, −0.44, 0.41). Its motion is along (x, y, z) = (−0.04, 0.79, 0.62), with an e of 1.26 C/m² in size and a stiffness at zero field of 72.1 GPa. The static permittivity along that normal is 29.3.", "In a film that its substrate holds in the plane, the transverse coefficient e₃₁,f, which is the charge on its faces for a stretch in the plane, is up to 1.56 C/m² in size, with the film's normal along (x, y, z) = (−0.55, 0.84, −0.06). With that normal, e₃₁,f is −1.56 C/m² for a stretch along (x, y, z) = (0.47, 0.36, 0.81), against −0.51 for one across that. Of the −1.56, +0.09 comes from the electrons with the atoms held, and −1.65 from the atoms' shifts, to which the vibration at 147 cm⁻¹ (57% O, 28% Sc and 15% Ti, by kinetic energy) gives −0.85. The harvesting figure e₃₁,f²/ε is up to 8.1 GPa, with the normal along (x, y, z) = (−0.56, 0.83, −0.04), where the film's relative permittivity is 33.6.", "In size, the largest longitudinal d is 15.5 pC/N, along (x, y, z) = (−0.67, 0.74, 0.00). The largest voltage coefficient g of a plate with electrodes on its faces, which is d over the free crystal's permittivity, both along its normal, is 51.0 mV m/N, along (x, y, z) = (−0.68, 0.73, 0.05). The largest shear coefficient of any cut is 18.5 pC/N in size, with the field along (x, y, z) = (0.62, −0.55, 0.56), and the shear in a plane that contains the field. The hydrostatic coefficient, which is the polarisation that an equal pressure on all sides gives, is 8.8 pC/N in size."]}, "run_times": {"this_property": ["r²SCAN DFPT Γ-point phonons, permittivity and Born charges with their ground state (19 atoms, 48 k-points, further k-points of its own for the field's response): 49 s on 16 vCPUs (AMD EPYC).", "r²SCAN single point with Berry-phase polarisation, 13 runs (19 atoms, 100 k-points): 30 to 47 s each on 16 vCPUs (AMD EPYC), summing to 8.2 min.", "Together these used 2.4 vCPU-hours."]}}